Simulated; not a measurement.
{"formula": "V3Cr3As2", "space_group": "R32", "property": "plasma frequency and Fermi velocity", "method": {"name": "r²SCAN", "program": "The DFT code and BoltzTraP2 26.3.1", "known_error": "In our tests on 28 metals, its plasma frequencies missed the measured ones by 13% in the median and were mostly too high, most of all in the magnets Fe and FeSn, at 1.7 and 2.6 times the measured."}, "notes": ["BoltzTraP2 interpolated the bands from 213 irreducible k-points. The sums over the Fermi surface are at 300 K, without spin–orbit coupling. The plasma frequency is Drude's, unscreened. All electrons are taken to have one mean free path λ, which isn't calculated. Correlations that make electrons heavier are left out.", "These are the figures of the magnetic order that is given, and can change much with that order.", "The remaining notes are on the crystal's structure and ground state.", "r²SCAN puts the magnetic metals Cr, Fe and Co too low in energy beside many of their compounds, so one that has been made can seem unstable, most of all where that element is among its competing phases."], "caution": "The crystal's structure or ground state is in some doubt; see the notes after the results.", "values": {"plasma_frequency_eV": 4.04, "rms_fermi_velocity_1e5_m_per_s": 3.66, "resistivity_times_mean_free_path_1e-16_ohm_m2": 11.2, "lowest_plasma_frequency_eV": 4.02, "highest_plasma_frequency_eV": 4.08, "resistivity_times_mean_free_path_along_best_axis_1e-16_ohm_m2": 11.0, "resistivity_times_mean_free_path_along_worst_axis_1e-16_ohm_m2": 11.3, "spin_polarisation_of_current_percent": -2}, "structure": {"cell": {"a": 6.535, "c": 8.025}, "sites": [["V", "9d", 0.2489, 0, 0], ["Cr", "9e", 0.7484, 0, 0.5], ["As", "6c", 0, 0, 0.253]], "relaxed_in": "r²SCAN", "starting_structure": "a calculated one, made by putting other elements into a structure from the Materials Project or the Crystallography Open Database and relaxing it with the learned potential PET-OMat"}, "ground_state": {"method": "r²SCAN", "program": "dft", "energy_above_hull_meV_per_atom": 130, "magnetic_order": "ferrimagnetic"}, "notes_on_the_results": {"notes": ["The plasma frequency is 4.02 eV in the ab plane and 4.08 along c, with a root mean square of 4.04.", "The resistivity times λ is 11.3 × 10⁻¹⁶ Ω m² in the ab plane and 11.0 along c, with a harmonic mean of 11.2.", "The mean plasma frequency is 2.82 eV for the majority spin and 2.89 eV for the minority spin, which add in squares. In these sums the two spins have 0.30 and 0.28 states per eV and atom, with root-mean-square velocities of 3.56 and 3.76 × 10⁵ m/s. With one relaxation time, the current's spin polarisation is 2%, in favour of the minority spin.", "The remaining notes are on the crystal's structure and ground state.", "DFT often gives a metal weak moments that the real one lacks, so this one's may not be real."]}, "run_times": {"this_property": ["r²SCAN single point with band energies, 3 runs (8 atoms, 864 k-points, spin-polarised): from 17 s (bands at 88 k-points) to 28 s (bands at 320 k-points) on 16 vCPUs (AMD EPYC), summing to 71 s.", "BoltzTraP2, band interpolation and Boltzmann transport, 2 runs (8 atoms): 4 s (13 bands, 88 irreducible k-points) and 5 s (15 bands, 213 irreducible k-points) on 4 vCPUs (AMD EPYC).", "Together these used 20 vCPU-minutes."]}}